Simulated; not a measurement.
{"formula": "C13H13NO2", "space_group": "P2_1", "property": "refractive index and optical absorption", "method": {"name": "r²SCAN+rVV10 by independent particles, moved to HSE06's gap, without excitons, local fields, phonons or spin–orbit coupling", "program": "dft", "known_error": "In our tests on three crystals of molecules or rare-gas atoms the refractive index was 6 to 9% too high, partly because their relaxed cells are denser than the measured ones."}, "notes": ["Local fields, which are strong in a molecule or a molecular ion, would lower the index most along its bonds, and can halve the birefringence, though they hardly changed a carbonate's.", "The onsets rest on HSE06's gap, which is too narrow in such crystals, and leave out excitons, which lower a real edge and so take back much of that error, or reverse it. In our two tests, that gap lay 0.3 and 0.4 eV above the measured edge of absorption.", "Coordinates of k are in the reciprocal axes of the conventional cell.", "The remaining notes are on the crystal's structure and ground state.", "In a crystal of molecules, the gap in r²SCAN+rVV10 was typically 35 to 45% narrower than by G₀W₀ in our tests."], "structure": {"cell": {"a": 7.421, "b": 5.331, "c": 13.359, "beta": 94.79}, "sites": [["C", "2a", 0.009, 0, 0.106], ["C", "2a", 0.0164, 0.2946, 0.833], ["C", "2a", 0.1236, 0.6268, 0.1912], ["C", "2a", 0.1277, 0.4481, 0.6385], ["C", "2a", 0.154, 0.4523, 0.537], ["C", "2a", 0.1768, 0.0389, 0.0697], ["C", "2a", 0.2023, 0.2542, 0.6985], ["C", "2a", 0.2532, 0.2627, 0.4948], ["C", "2a", 0.2908, 0.6659, 0.1547], ["C", "2a", 0.3021, 0.0669, 0.6571], ["C", "2a", 0.3208, 0.8747, 0.0946], ["C", "2a", 0.3286, 0.0701, 0.5551], ["C", "2a", 0.3537, 0.0774, 0.3479], ["H", "2a", 0.0498, 0.595, 0.6708], ["H", "2a", 0.1008, 0.6308, 0.9128], ["H", "2a", 0.1019, 0.4676, 0.2392], ["H", "2a", 0.0968, 0.6008, 0.4889], ["H", "2a", 0.1977, 0.2023, 0.0239], ["H", "2a", 0.2859, 0.8997, 0.361], ["H", "2a", 0.3573, 0.9161, 0.7047], ["H", "2a", 0.3413, 0.1175, 0.2678], ["H", "2a", 0.4006, 0.5352, 0.1734], ["H", "2a", 0.4051, 0.9211, 0.5238], ["H", "2a", 0.4046, 0.3561, 0.8953], ["H", "2a", 0.4964, 0.0624, 0.3754], ["H", "2a", 0.5058, 0.0901, 0.0306], ["O", "2a", 0.1876, 0.2486, 0.8013], ["O", "2a", 0.2676, 0.2806, 0.3942], ["N", "2a", 0.4888, 0.9137, 0.0578]], "relaxed_in": "r²SCAN+rVV10", "starting_structure": "a measured one from the Crystallography Open Database"}, "values": {"refractive_index_at_long_wavelengths": 1.77, "electronic_permittivity": 3.13, "refractive_index_at_589_nm": 1.82, "refractive_index_at_589_nm_by_polarisation": {"at 44° from a": 1.72, "along b": 1.79, "at 40° from c": 1.94}, "birefringence_at_long_wavelengths": 0.19, "birefringence_at_589_nm": 0.217, "abbe_number": 20, "onset_of_direct_absorption_at_1_per_μm_eV": 3.81, "onset_above_band_gap_eV": 0.1, "onset_of_direct_absorption_at_10_per_μm_eV": 4.33, "direct_absorption_at_589_nm_per_μm": 0, "efficiency_of_an_ideal_solar_cell_0.5_μm_thick_by_direct_absorption_percent": 0.2}, "ground_state": {"method": "r²SCAN+rVV10", "program": "dft", "energy_above_hull_meV_per_atom": 205, "magnetic_order": "none"}, "notes_on_the_results": {"notes": ["Every transition is moved up by 0.81 eV, which makes the least direct gap 3.81 eV, as in HSE06. The band gap in HSE06 is 3.71 eV, and without phonons nothing is absorbed between the two.", "The transition across r²SCAN+rVV10's least direct gap, at a point near k = (0.14, 0, −0.12), is weak: its Kane energy 2|p|²/m is 0.22 eV, as a mean over polarisations. The first transition at that point whose mean Kane energy is 1 eV or more lies 1.28 eV higher.", "Some polarisation reaches 1 per μm at 3.81 eV, and at 4.19 eV all of them do, a spread of 0.38 eV. The first polarisation lies along b and the last at 40° from a, 90° apart.", "Up to 11 eV, the mean ε₂, smoothed by 0.1 eV, has peaks of 2.8 at 5.1 eV and 3.9 at 6.1 eV."]}, "run_times": {"this_property": ["HSE06 single point with band energies (58 atoms, 18 k-points, bands at 7 k-points): 51 s on 16 vCPUs (AMD EPYC).", "r²SCAN+rVV10 single point with independent-particle optics (58 atoms, 36 k-points, 18-point k-mesh for the optics, 215 bands, k·p interpolation between the k-points): 38 s on 16 vCPUs (AMD EPYC).", "r²SCAN+rVV10 single point with independent-particle optics (58 atoms, 36 k-points, 1 k-point for the optics, 80 empty bands): 43 s on 16 vCPUs (AMD EPYC).", "Together these used 35 vCPU-minutes."]}}